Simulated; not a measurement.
{"material": "amorphous La₂O₃", "defect": "Fe in place of La", "method": "These results are calculated by density functional theory, in the hybrid HSE06 unless a key names another functional. The film is modelled by 6 periodic cells, with no surface, which were chosen from 9 for a low energy and a wide gap. First the learned potential PET-MAD-S 1.6 quenched them from the melt at about 400 K/ps, with springs to keep hot anions from pairing. r²SCAN then aged each by keeping whichever of over 100 local disturbances lowered it, and r²SCAN+rVV10 relaxed it to zero stress. Plain r²SCAN then relaxed its atoms once more. Each site is a random La atom of a cell. The film only relaxes about the defect, and isn't melted or annealed with it, so an impurity that was there during growth may be bonded otherwise. Our plane-wave PAW DFT code relaxed each charge at fixed volume and spin, first in r²SCAN (500 eV) from distorted starts and from the neighbouring charges' structures, and then in HSE06 (450 eV) from the best of those, at Γ. Spin–orbit coupling and zero-point motion are left out. Charged cells have Kumagai and Oba's correction, and vertical levels that of Gake et al., both in our own code, with the film's dielectric constants from perturbation theory in r²SCAN, at Γ in one to three of its cells.", "known_error": "In our tests, mostly on vacancies, H and main-group guests in oxides and nitrides, a site's thermodynamic level in HSE06 moved by 0.05 eV in VASP at the same structures (root mean square), by 0.2 in a cell four times as large, and by 0.2 with 60% more starts, which moved a mean of six sites by 0.1. Most hardly moved, and a few by 1 eV or more. Those starts moved HSE06's vertical levels by 0.4 eV, and formation energies in both HSE06 and r²SCAN by 0.2, apart from two sites in Si₃N₄. Where we compared them, HSE06's gaps of such cells lay from about 1.5 eV under measured ones (SiO₂ and AlN) to about 1 over (Nb₂O₅), so whether a level near an edge is in a real film's gap isn't settled.", "check_against_measurements": "In HSE06, eleven vertical levels in amorphous oxides were 0.9 eV from measured absorption, photoemission and detrapping energies (root mean square), which misses our bar of 0.6, though an absorption also has the attraction that these leave out. The error in a change was 1.2 eV, against 2.1 for predicting none. HSE06's thermodynamic levels in two silicate glasses failed against redox potentials in melts: under 80% of pairs were in order, and changes were worse than predicting none. A melt compensates each charge and these cells don't, and the errors follow the defect's charge, by about 1 eV for each unit.", "definitions": "A level is the Fermi level at which two relaxed charges are equal in energy, whatever barrier lies between them. A vertical level keeps the atoms of its first charge, and has no attraction between electron and hole. Each method's edges are its own highest filled and lowest empty levels of the same cell with nothing added. They can be tail states, and they and the film's own traps can lie on the miscoordinated atoms that a fast quench leaves. U is the level at which a charge gains an electron less that at which it loses one. It is given only at sites where every carrier is on or beside the defect, and the spin on the Fe changes in both steps with no bond between anions made or broken, so its mean needn't be the difference of the mean levels. A carrier counts as spread if under about half of it lies in a sphere of 15 atoms' volume. So small a cell can't hold a shallow, hydrogen-like state. A state with no unpaired electron is spin-restricted. Each method has its own state of each charge, which is the lowest that it found, except that one with a spread carrier has to be 0.7 eV lower to count, and one with a carrier trapped elsewhere 0.5 eV. Charges that weren't tried can be lower, as the film itself can trap further carriers. A bond is any contact within 0.45 Å of the covalent radii's sum that no third atom bridges at over 80°. Formation energies have the Fermi level at the method's own valence edge, and exchange atoms with bcc Fe and double hcp La. They leave out what the glass itself gained, where undoing the defect shows a gain. If the Fe held all the change, its formal valence would be the charge plus 3. An atom's spin or share is that in its Voronoi cell.", "charges_tried": ["+1", "0", "−1", "−2"], "site": "1 of 6", "place_angstrom": [-0.36, 10.62, 6.63], "bonds_of_the_La_that_was_there_in_r2scan": "O at 2.29, O at 2.30, O at 2.35, O at 2.44, O at 2.53, O at 3.17 Å", "the_host_cells_atoms_by_number_of_bonds_in_r2scan": {"La": {"5": 2, "6": 22, "7": 17, "8": 1}, "O": {"3": 2, "4": 44, "5": 15, "6": 2}}, "structure_before_relaxing_made_from_the_r2scan_host": {"lattice_angstrom": [[12.027, 0.23, 0.23], [0.225, 12.414, -0.317], [0.245, -0.328, 12.133]], "positions_angstrom": {"La1": [8.21, 11.82, 6.51], "La2": [6.06, 0.1, 10.28], "La3": [2.31, 11.12, 9.7], "La4": [4.23, 10.18, 3.52], "La5": [5.82, 3.58, 11.82], "La6": [10.24, 11.91, 10.28], "La7": [8.06, 4.83, 2.61], "La8": [2.68, 5.59, 10.48], "La9": [1.64, 2.22, 10.28], "La10": [10.46, 7.85, 5.32], "La11": [8.44, 8.94, 8.68], "La12": [3.69, 0.41, 1.14], "La13": [8.68, 6.9, 11.78], "La14": [6.08, 7.59, 5.55], "La15": [1.89, 1.33, 4.78], "La16": [4.69, 2.47, 7.89], "La17": [1.86, 6.72, 3.96], "La18": [10.92, 2.04, 8.06], "La19": [7.89, 3.05, 5.91], "La20": [10.48, 9.98, 0.78], "La21": [12.02, 8.44, 9.94], "La22": [5.65, 0.74, 4.33], "La23": [10.21, 0.74, 4.25], "La24": [6.44, 10.21, 0.36], "La25": [6.69, 5.4, 8.74], "La26": [4.8, 11.11, 6.89], "La27": [12.77, 10.44, 3.64], "La28": [10.15, 3.08, 11.61], "La29": [5.02, 7.0, 1.94], "La30": [11.16, 4.2, 4.68], "La31": [8.05, 9.98, 3.64], "La32": [2.45, 8.18, 7.1], "La33": [12.13, 0.87, 1.32], "La34": [2.09, 3.74, 1.67], "La35": [11.43, 6.48, 1.63], "La36": [10.75, 5.68, 8.29], "La37": [7.64, 1.15, 1.41], "La38": [1.79, 4.49, 6.97], "La39": [4.96, 8.41, 9.93], "La40": [4.68, 4.27, 4.52], "La41": [2.13, 8.89, 0.52], "O42": [6.67, 15.31, 3.55], "O43": [10.18, 0.83, 12.66], "O44": [6.18, 3.08, 9.66], "O45": [8.02, 11.68, 11.45], "O46": [12.71, 5.19, 3.24], "O47": [3.74, 9.72, 8.36], "O48": [10.08, 10.51, 5.04], "O49": [8.19, 8.41, 5.53], "O50": [3.61, -0.27, 5.23], "O51": [4.93, 5.98, 10.16], "O52": [11.24, 11.61, 2.31], "O53": [4.13, 9.05, 5.65], "O54": [0.99, 9.72, 8.24], "O55": [7.79, 3.27, 0.75], "O56": [0.81, 8.76, 5.38], "O57": [8.37, 9.17, 1.33], "O58": [9.26, 3.05, 3.93], "O59": [9.66, 4.15, 6.99], "O60": [2.84, 3.67, 8.86], "O61": [6.36, 1.2, 6.61], "O62": [0.34, 0.31, 9.21], "O63": [3.15, 6.08, 5.79], "O64": [12.26, -0.14, 5.5], "O65": [0.18, 1.83, 3.12], "O66": [6.65, 5.93, 0.74], "O67": [6.82, 10.91, 8.23], "O68": [5.76, 1.3, 12.34], "O69": [12.46, 2.97, 6.36], "O70": [11.65, 3.73, 9.54], "O71": [9.92, 6.11, 3.69], "O72": [10.47, 8.05, 7.76], "O73": [12.19, 3.25, 0.33], "O74": [6.25, 5.93, 3.83], "O75": [5.4, -0.7, 2.39], "O76": [9.75, 11.13, 8.1], "O77": [3.37, 2.08, 2.91], "O78": [2.57, 8.07, 10.4], "O79": [2.37, 11.26, 1.96], "O80": [3.37, 2.91, 5.96], "O81": [1.17, 6.3, 8.57], "O82": [11.95, 6.03, 6.03], "O83": [6.0, 8.74, 3.21], "O84": [3.52, 5.35, 2.78], "O85": [7.18, 8.46, 10.69], "O86": [1.92, 6.2, 12.65], "O87": [3.96, 0.41, 8.9], "O88": [8.23, 12.45, 3.33], "O89": [9.57, 5.42, 0.74], "O90": [2.79, 8.46, 2.81], "O91": [9.47, 1.61, 9.86], "O92": [2.41, 12.83, 11.41], "O93": [6.44, 10.93, 5.06], "O94": [6.06, 4.38, 6.74], "O95": [6.32, 7.57, 7.95], "O96": [8.83, 6.16, 9.56], "O97": [11.71, 8.67, 2.54], "O98": [3.4, 3.55, 11.76], "O99": [4.47, 8.76, 0.38], "O100": [9.95, 9.49, 10.46], "O101": [0.57, 10.22, 11.31], "O102": [11.13, 7.52, 11.95], "O103": [4.73, -1.43, 11.38], "O104": [9.4, 1.2, 6.42], "Fe105": [-0.36, 10.62, 6.63]}}, "gap_in_hse06_ev": 4.92, "gap_in_r2scan_ev": 3.86, "levels": [{"charges": "+1/0", "above_valence_edge_in_hse06_ev": 1.05, "below_conduction_edge_in_hse06_ev": 3.87, "above_valence_edge_in_r2scan_ev": 0.91}, {"charges": "0/−1", "above_valence_edge_in_hse06_ev": 2.96, "below_conduction_edge_in_hse06_ev": 1.96, "above_valence_edge_in_r2scan_ev": 2.39}, {"charges": "−1/−2", "above_valence_edge_in_hse06_ev": 4.01, "below_conduction_edge_in_hse06_ev": 0.91, "above_valence_edge_in_r2scan_ev": 3.07}], "vertical_levels": [{"from_charge": "+1", "to_charge": "0", "above_valence_edge_in_hse06_ev": 2.69, "below_conduction_edge_in_hse06_ev": 2.24}, {"from_charge": "0", "to_charge": "−1", "above_valence_edge_in_hse06_ev": 4.35, "below_conduction_edge_in_hse06_ev": 0.57}, {"from_charge": "−1", "to_charge": "0", "above_valence_edge_in_hse06_ev": 1.28, "below_conduction_edge_in_hse06_ev": 3.64}, {"from_charge": "−2", "to_charge": "−1", "above_valence_edge_in_hse06_ev": 2.23, "below_conduction_edge_in_hse06_ev": 2.69}], "u_by_charge_in_hse06_ev": {"0": 1.91, "−1": 1.05}, "states_in_hse06": [{"charge": "+1", "unpaired_electrons": 4, "carriers": "on or beside the defect", "lowest_of_the_charges_tried_at_fermi_levels": "below 1.05 eV", "formation_energy_in_r2scan_ev": 3.59, "correction_included_in_hse06_ev": -0.07, "bonds_of_the_added_Fe": "O at 1.78, O at 1.86, O at 1.90, O at 1.91, O at 2.08 Å", "atoms_with_most_spin": [{"atom": "Fe105", "spin": 3.47}, {"atom": "O64", "spin": 0.21, "from_the_added_atom_angstrom": 2.1, "bonds": "Fe at 2.08, La at 2.55, La at 2.60, La at 2.74, La at 2.81 Å"}, {"atom": "O48", "spin": 0.11, "from_the_added_atom_angstrom": 1.9, "bonds": "Fe at 1.86, La at 2.75, La at 2.81, La at 2.85, La at 3.15 Å"}], "unpaired_electrons_tried_in_either_method": [0, 2, 4], "starts": {"HSE06": 1, "r²SCAN": 16}, "largest_force_ev_per_angstrom": 0.033, "relaxed_positions_of_atoms_that_moved_over_0.15_angstrom": {"La1": [8.4, 12.17, 6.85], "La2": [6.26, 0.06, 10.3], "La6": [10.29, 11.93, 10.08], "La10": [10.28, 7.47, 5.64], "La11": [8.26, 8.86, 8.6], "La14": [5.98, 7.48, 5.6], "La15": [2.04, 1.25, 4.59], "La18": [11.49, 1.43, 7.7], "La19": [7.94, 3.3, 5.87], "La20": [10.35, 10.09, 0.62], "La21": [11.9, 8.37, 9.76], "La22": [5.91, 0.69, 4.39], "La26": [4.95, 11.09, 6.93], "La27": [12.63, 10.5, 3.61], "La31": [8.06, 9.9, 3.84], "La32": [2.44, 8.35, 7.03], "La34": [2.09, 3.91, 1.58], "La35": [11.35, 6.65, 1.62], "La36": [10.63, 5.27, 8.45], "La37": [7.78, 1.12, 1.36], "La41": [1.99, 8.76, 0.45], "O43": [10.24, 0.93, 12.39], "O45": [8.16, 11.51, 11.66], "O46": [12.69, 5.33, 3.12], "O48": [10.36, 10.26, 5.3], "O49": [8.1, 8.34, 5.65], "O50": [3.82, -0.21, 5.27], "O52": [11.14, 11.73, 2.25], "O54": [0.7, 9.8, 7.85], "O56": [0.65, 8.93, 5.43], "O59": [9.55, 4.95, 6.48], "O61": [6.55, 1.4, 6.59], "O62": [0.56, 0.28, 9.38], "O64": [12.21, -0.25, 5.85], "O67": [6.96, 10.81, 8.25], "O70": [11.39, 3.19, 9.45], "O72": [10.23, 7.62, 8.05], "O76": [10.64, 11.52, 7.6], "O77": [3.33, 2.25, 2.82], "O78": [2.49, 8.02, 10.24], "O79": [2.3, 11.71, 2.4], "O81": [0.88, 6.01, 8.7], "O82": [12.27, 6.06, 5.85], "O83": [5.98, 8.79, 3.35], "O86": [1.82, 6.17, 12.53], "O87": [4.3, 0.4, 8.83], "O90": [2.55, 8.68, 2.87], "O91": [8.45, 0.6, 9.34], "O93": [6.73, 11.09, 5.24], "O96": [8.81, 5.33, 9.92], "O97": [11.84, 8.91, 2.08], "O100": [9.98, 9.7, 10.14], "O102": [10.9, 7.56, 11.76], "O103": [4.84, -1.49, 11.47], "O104": [9.53, 1.56, 6.4], "Fe105": [-0.33, 10.3, 6.34]}}, {"charge": "0", "unpaired_electrons": 5, "carriers": "on or beside the defect", "lowest_of_the_charges_tried_at_fermi_levels": "above 1.05 eV and below 2.96 eV", "formation_energy_in_r2scan_ev": 4.5, "bonds_of_the_added_Fe": "O at 1.87, O at 1.88, O at 1.88, O at 1.93 Å", "atoms_with_most_spin": [{"atom": "Fe105", "spin": 4.14}, {"atom": "O62", "spin": 0.21, "from_the_added_atom_angstrom": 1.9, "bonds": "Fe at 1.93, La at 2.54, La at 2.57, La at 2.65 Å"}, {"atom": "O76", "spin": 0.21, "from_the_added_atom_angstrom": 1.9, "bonds": "Fe at 1.88, La at 2.39, La at 2.42, La at 2.73 Å"}, {"atom": "O64", "spin": 0.2, "from_the_added_atom_angstrom": 1.9, "bonds": "Fe at 1.88, La at 2.44, La at 2.49 Å"}], "other_minima": [{"uncorrected_energy_over_this_in_hse06_ev": 0.22, "unpaired_electrons": 5}], "unpaired_electrons_tried_in_either_method": [1, 3, 5], "starts": {"HSE06": 3, "r²SCAN": 19}, "largest_force_ev_per_angstrom": 0.033, "relaxed_positions_of_atoms_that_moved_over_0.15_angstrom": {"La1": [8.6, 11.73, 6.51], "La3": [2.53, 11.09, 9.7], "La10": [10.52, 7.91, 5.56], "La11": [8.31, 8.73, 8.63], "La21": [11.97, 8.62, 9.78], "La22": [5.79, 0.64, 4.39], "La23": [10.13, 0.89, 4.07], "La26": [5.05, 11.08, 6.89], "La27": [12.45, 10.51, 3.93], "La32": [2.48, 8.27, 6.97], "La41": [2.14, 8.91, 0.69], "O48": [10.15, 10.36, 4.78], "O49": [8.22, 8.47, 5.81], "O50": [3.75, -0.28, 5.3], "O54": [1.07, 9.9, 8.02], "O56": [0.92, 8.48, 5.15], "O62": [0.77, 0.34, 8.81], "O64": [12.43, -0.21, 5.99], "O65": [0.14, 1.69, 3.16], "O67": [7.24, 11.0, 8.26], "O71": [9.97, 6.26, 3.72], "O72": [10.42, 7.92, 7.91], "O76": [10.56, 11.78, 7.88], "O77": [3.22, 2.03, 2.85], "O78": [2.47, 8.32, 10.49], "O79": [2.36, 11.11, 2.05], "O82": [11.84, 5.95, 6.18], "O87": [4.12, 0.33, 8.87], "O88": [8.25, 12.43, 3.16], "O90": [3.07, 8.27, 2.78], "O93": [6.68, 10.97, 5.12], "O97": [11.99, 8.84, 2.26], "O100": [9.88, 9.58, 10.24], "O101": [0.28, 10.58, 11.14], "O102": [11.1, 7.6, 11.81], "O104": [9.39, 1.29, 6.23], "Fe105": [0.35, 11.44, 7.23]}}, {"charge": "−1", "unpaired_electrons": 4, "carriers": "on or beside the defect", "lowest_of_the_charges_tried_at_fermi_levels": "above 2.96 eV and below 4.01 eV", "formation_energy_in_r2scan_ev": 6.9, "correction_included_in_hse06_ev": 0.18, "bonds_of_the_added_Fe": "O at 1.90, O at 1.92, O at 1.93 Å", "atoms_with_most_spin": [{"atom": "Fe105", "spin": 3.64}, {"atom": "O76", "spin": 0.13, "from_the_added_atom_angstrom": 1.9, "bonds": "Fe at 1.90, La at 2.34, La at 2.38, La at 2.80 Å"}, {"atom": "O54", "spin": 0.1, "from_the_added_atom_angstrom": 1.9, "bonds": "Fe at 1.92, La at 2.41, La at 2.42, La at 2.48 Å"}, {"atom": "O64", "spin": 0.1, "from_the_added_atom_angstrom": 1.9, "bonds": "Fe at 1.93, La at 2.42, La at 2.53, La at 2.71 Å"}], "unpaired_electrons_tried_in_either_method": [0, 2, 4], "starts": {"HSE06": 2, "r²SCAN": 25}, "largest_force_ev_per_angstrom": 0.019, "relaxed_positions_of_atoms_that_moved_over_0.15_angstrom": {"La1": [8.41, 11.8, 6.51], "La10": [10.5, 7.92, 5.54], "La11": [8.32, 8.8, 8.63], "La18": [10.98, 1.87, 8.01], "La21": [11.95, 8.54, 9.76], "La25": [6.55, 5.39, 8.79], "La27": [12.51, 10.44, 3.78], "La36": [10.68, 5.54, 8.36], "O48": [10.19, 10.23, 4.64], "O49": [8.2, 8.54, 5.8], "O51": [4.8, 6.07, 10.13], "O54": [0.93, 9.87, 7.98], "O56": [0.91, 8.51, 5.15], "O62": [0.53, 0.5, 9.29], "O64": [12.19, -0.19, 5.73], "O67": [7.1, 10.98, 8.25], "O72": [10.37, 7.87, 7.91], "O76": [10.33, 11.63, 7.83], "O77": [3.22, 1.97, 2.85], "O78": [2.48, 8.19, 10.46], "O79": [2.37, 11.1, 2.02], "O90": [3.02, 8.28, 2.78], "O96": [8.7, 5.97, 9.6], "O97": [11.98, 8.82, 2.15], "O100": [9.89, 9.58, 10.25], "O101": [0.35, 10.49, 11.11], "O102": [11.06, 7.54, 11.78], "Fe105": [-0.05, 10.97, 6.76]}}, {"charge": "−2", "unpaired_electrons": 3, "carriers": "on or beside the defect", "lowest_of_the_charges_tried_at_fermi_levels": "above 4.01 eV", "formation_energy_in_r2scan_ev": 9.97, "correction_included_in_hse06_ev": 0.48, "bonds_of_the_added_Fe": "O at 1.84, O at 1.86, La at 3.42 Å", "atoms_with_most_spin": [{"atom": "Fe105", "spin": 3.05}], "other_minima": [{"uncorrected_energy_over_this_in_hse06_ev": 0.2, "unpaired_electrons": 3}, {"uncorrected_energy_over_this_in_hse06_ev": 0.5, "unpaired_electrons": 5, "carriers": "some trapped elsewhere in the film"}], "unpaired_electrons_tried_in_either_method": [1, 3, 5], "starts": {"HSE06": 5, "r²SCAN": 20}, "largest_force_ev_per_angstrom": 0.024, "relaxed_positions_of_atoms_that_moved_over_0.15_angstrom": {"La6": [10.42, 11.91, 10.09], "La10": [10.47, 7.93, 5.62], "La11": [8.42, 9.08, 8.73], "La14": [6.17, 7.76, 5.61], "La18": [10.99, 1.92, 7.96], "La27": [12.49, 10.42, 3.81], "La32": [2.38, 8.31, 6.97], "La36": [10.68, 5.5, 8.44], "La37": [7.69, 1.06, 1.29], "La40": [4.73, 4.36, 4.65], "O48": [10.26, 10.11, 4.5], "O49": [8.2, 8.71, 5.79], "O54": [0.85, 9.86, 8.09], "O56": [0.82, 8.41, 5.11], "O62": [0.39, 0.38, 9.34], "O64": [12.22, -0.09, 5.73], "O71": [9.96, 6.26, 3.81], "O72": [10.27, 7.79, 8.06], "O74": [6.33, 5.99, 3.98], "O76": [9.6, 11.08, 8.13], "O77": [3.2, 1.99, 2.79], "O79": [2.41, 11.08, 1.97], "O82": [11.85, 5.95, 6.23], "O90": [3.04, 8.28, 2.76], "O96": [8.79, 5.48, 9.91], "O97": [12.07, 8.81, 2.12], "O102": [11.06, 7.44, 11.83], "Fe105": [0.64, 11.09, 6.72]}}]}